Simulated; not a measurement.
{"formula": "K2NpS3", "space_group": "C2/m", "property": "electric field gradients and quadrupole couplings", "method": {"name": "r²SCAN+rVV10", "program": "dft", "known_error": "In our tests on 74 crystals, none a known magnet or with a U, 83 quadrupole couplings lay typically 10% from the measured ones, but small ones can be far off, and in four salts with nearly degenerate d orbitals Fe's Mössbauer splittings were mostly 1.6 to 3 times too large."}, "notes": ["The gradients are for atoms at rest. Vzz is the tensor's principal value of largest size. A coupling is the size of eQVzz/h, for the isotope's tabulated quadrupole moment Q (Stone, IAEA, INDC(NDS)-0833, 2021). A site's number counts its element's sites in the structure's order.", "Spin–orbit coupling is left out, which can move the gradients at and beside Np. In our tests it moved some heavy elements' by next to nothing, and Bi's in Bi₂Se₃ by over half.", "The gradients are those of the magnetic state, whose order, uneven filling of the orbitals or slight distortion can give a site a gradient or an asymmetry that the structure's symmetry forbids. Where it makes a site's atoms differ, the largest is given. An NQR line leaves out the hyperfine field of that order, which would split it.", "The remaining notes are on the crystal's structure and ground state.", "A partly filled 5f shell has several states in r²SCAN, and a calculation can end in one that is up to 0.1 eV per atom above the lowest, with another gap and another ranking of the magnetic orders.", "The ground state's moments on neptunium are the spins alone, without the orbital moments that spin–orbit coupling brings. The real moments on neptunium, and their order, may be quite different, or they may vanish.", "r²SCAN puts the filled 5f levels of neptunium too high and the empty ones too low, so the real gap may be much wider than r²SCAN's.", "With spin–orbit coupling a gap in r²SCAN+rVV10 is usually too narrow, so it needn't be nearer the real one than the gap without.", "r²SCAN+rVV10 can choose the wrong magnetic order, or give one to a crystal that really has none."], "values": {"sites": {"K1": {"Vzz_1e21_V_per_m2": -3.07, "asymmetry": 0.28, "Vzz_axis": "at 13° to its shortest bond (to S)", "isotope": "39K", "quadrupole_coupling_size_MHz": 4.48, "highest_NQR_line_MHz": 2.27}, "K2": {"Vzz_1e21_V_per_m2": 1.77, "asymmetry": 0.15, "Vzz_axis": "at 63° to its shortest bond (to S)", "isotope": "39K", "quadrupole_coupling_size_MHz": 2.58, "highest_NQR_line_MHz": 1.3}, "K3": {"Vzz_1e21_V_per_m2": -2.06, "asymmetry": 0.48, "Vzz_axis": "at 40° to its shortest bond (to S)", "isotope": "39K", "quadrupole_coupling_size_MHz": 3.0, "highest_NQR_line_MHz": 1.56}, "Np": {"Vzz_1e21_V_per_m2": null}, "S1": {"Vzz_1e21_V_per_m2": -1.67, "asymmetry": 0.52, "isotope": "33S", "quadrupole_coupling_size_MHz": 2.81, "highest_NQR_line_MHz": 1.47}, "S2": {"Vzz_1e21_V_per_m2": -1.46, "asymmetry": 0.47, "isotope": "33S", "quadrupole_coupling_size_MHz": 2.45, "highest_NQR_line_MHz": 1.27}}}, "structure": {"cell": {"a": 7.228, "b": 12.499, "c": 7.63, "beta": 108.57}, "sites": [["K", "2a", 0, 0, 0], ["K", "2d", 0, 0.5, 0.5], ["K", "4g", 0, 0.3461, 0], ["Np", "4h", 0, 0.1678, 0.5], ["S", "4i", 0.1972, 0, 0.7051], ["S", "8j", 0.242, 0.1871, 0.2909]], "relaxed_in": "r²SCAN+rVV10", "starting_structure": "a calculated one from the Alexandria database"}, "ground_state": {"method": "r²SCAN+rVV10", "program": "dft", "energy_above_hull_meV_per_atom": 0, "magnetic_order": "antiferromagnetic"}, "notes_on_the_results": {"notes": ["In 10²¹ V/m², Vzz comes out as +4.43 (asymmetry 0.50) at Np. That isn't given as a value, since the f shell may be partly filled, and this calculation can't be relied on for which of its orbitals are filled."]}, "run_times": {"this_property": ["r²SCAN+rVV10 single point with electric field gradients (24 atoms, 60 k-points, spin-polarised): 99 s on 16 vCPUs (AMD EPYC)."]}}